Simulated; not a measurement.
{"series": "Mo(N(CH3)2)2* + H* → Mo(N(CH3)2)* + HN(CH3)2*, on the clean faces of conductors", "what_changes": "the face", "about": "These values are gathered from the members' own records, and the series may have further members that aren't given here. A pair of members is compared in the methods that have both. The methods disagree on it if two put it in opposite orders, each by more than any stated margin, and it's otherwise too close to tell if one is within that margin. Signs are counted likewise. A percentage is null where the mean size is within the margin. Agreement between methods doesn't show that they're right.", "quantities": [{"quantity": "the reaction's energy, in eV", "methods_and_checks": ["Plane-wave PAW DFT. rev-vdW-DF2 made the structures and vibrations, from starts that learned potentials proposed, and r²SCAN+rVV10, optB88-vdW and RPBE are single points on those structures. optB88-vdW is close kin to rev-vdW-DF2, so their agreement shows little, and RPBE has no dispersion, so it binds large fragments too weakly. A star marks what is adsorbed. Each fragment is alone in its cell on a clean face, where a film that grows is crowded and rough. Energies are electronic, with no zero-point energy unless they say so. Against 9 binding energies of H, O and small molecules on Ru, Rh and Ir, derived from measurements, the mean absolute error was 0.33 eV (29% of the mean size) in rev-vdW-DF2, 0.49 (43%) in r²SCAN+rVV10, 0.33 (29%) in optB88-vdW and 0.29 (25%) in RPBE. In rev-vdW-DF2, all of them were too strong. RPBE's error is mostly that of NH₃ and two alkanes, which it binds too weakly or not at all. In rev-vdW-DF2, 7 differences between them of over 0.2 eV (0.61 on average) were 25% off, and 100% had the right sign. So rev-vdW-DF2 missed our pass mark (0.2 eV and 25%, with differences under 50% off and 85% right in sign). Trends between faces are barely tested. No measured case had a halogen, a precursor or a large ligand, or was on Mo or a compound. In all 26 whole reactions that were checked against tabulated enthalpies (of metal halides, carbonyls and RuO₄), all four methods put the way from the gaseous precursor to the film too far uphill, by a mean 1.6 to 1.9 eV a molecule (47% to 57% of the mean size). Their spread doesn't show this error, and how it's shared among the steps is unknown."], "members": [{"member": "Mo(110)", "rev-vdW-DF2": 1.32, "r²SCAN+rVV10": 1.41, "optB88-vdW": 1.3, "RPBE": 1.08}, {"member": "Mo(111)", "rev-vdW-DF2": 0.69, "r²SCAN+rVV10": 0.77, "optB88-vdW": 0.7, "RPBE": 0.46}, {"member": "Mo(321)", "rev-vdW-DF2": 0.79, "r²SCAN+rVV10": 0.86, "optB88-vdW": 0.78, "RPBE": 0.3}, {"member": "Mo₃Si(110)", "rev-vdW-DF2": 0.11, "r²SCAN+rVV10": 0.13, "optB88-vdW": 0.06, "RPBE": -0.14}, {"member": "Mo₅Si₃(110)", "rev-vdW-DF2": 0.32, "r²SCAN+rVV10": 0.32, "optB88-vdW": 0.29, "RPBE": -0.14}, {"member": "hexagonal MoSi₂(10-11)", "rev-vdW-DF2": 0.02, "r²SCAN+rVV10": -0.06, "optB88-vdW": 0.05, "RPBE": -0.42}, {"member": "tetragonal MoSi₂(110)", "rev-vdW-DF2": 0.66, "r²SCAN+rVV10": 0.63, "optB88-vdW": 0.65, "RPBE": 0.03}, {"member": "tetragonal MoSi₂(112)", "rev-vdW-DF2": 0.64, "r²SCAN+rVV10": 0.68, "optB88-vdW": 0.71, "RPBE": 0.48}, {"member": "β-Mo₂N(001)", "rev-vdW-DF2": 0.99, "r²SCAN+rVV10": 1.07, "optB88-vdW": 0.97, "RPBE": 0.72}], "agreement": {"margin": 0.05, "all methods but RPBE": {"on_each_member's_sign": {"agree": 8, "disagree": 0, "too_close_to_tell": 1}, "on_each_pair's_order": {"agree": 32, "disagree": 0, "too_close_to_tell": 4}}, "all methods": {"on_each_member's_sign": {"agree": 5, "disagree": 2, "too_close_to_tell": 2}, "on_each_pair's_order": {"agree": 29, "disagree": 2, "too_close_to_tell": 5}}, "r²SCAN+rVV10 against rev-vdW-DF2": {"on_each_member's_sign": {"agree": 8, "disagree": 0, "too_close_to_tell": 1}, "on_each_pair's_order": {"agree": 33, "disagree": 0, "too_close_to_tell": 3}, "mean_difference": 0.03, "mean_absolute_difference_as_percent_of_the_mean_size": 8.8, "mean_absolute_difference_in_changes_between_members_as_percent_of_their_mean_size": 13.8}, "optB88-vdW against rev-vdW-DF2": {"on_each_member's_sign": {"agree": 8, "disagree": 0, "too_close_to_tell": 1}, "on_each_pair's_order": {"agree": 32, "disagree": 0, "too_close_to_tell": 4}, "mean_difference": -0.00333, "mean_absolute_difference_as_percent_of_the_mean_size": 4.5, "mean_absolute_difference_in_changes_between_members_as_percent_of_their_mean_size": 8.3}, "RPBE against rev-vdW-DF2": {"on_each_member's_sign": {"agree": 5, "disagree": 2, "too_close_to_tell": 2}, "on_each_pair's_order": {"agree": 30, "disagree": 2, "too_close_to_tell": 4}, "mean_difference": -0.352, "mean_absolute_difference_as_percent_of_the_mean_size": 57.2, "mean_absolute_difference_in_changes_between_members_as_percent_of_their_mean_size": 37.3}}}, {"quantity": "the barrier, as the rise from the reactants to the highest of them, the top and the products, in eV", "methods_and_checks": ["Plane-wave PAW DFT. rev-vdW-DF2 made the structures and vibrations, from starts that learned potentials proposed, and r²SCAN+rVV10, optB88-vdW and RPBE are single points on those structures. optB88-vdW is close kin to rev-vdW-DF2, so their agreement shows little, and RPBE has no dispersion, so it binds large fragments too weakly. A star marks what is adsorbed. Each fragment is alone in its cell on a clean face, where a film that grows is crowded and rough. Energies are electronic, with no zero-point energy unless they say so. Against 15 barriers of small molecules on Ru, Rh, Ir and NiAl, derived from measurements (three are those of functionals that match molecular beams, one of them RPBE), the mean absolute error was 0.41 eV (46% of the mean size) in rev-vdW-DF2, 0.50 (55%) in r²SCAN+rVV10, 0.35 (39%) in optB88-vdW and 0.16 (18%) in RPBE. On average rev-vdW-DF2 put the 7 from the gas 0.56 eV (77%) too low, the 5 splittings on the surface 0.29 eV (31%) too low and the 3 recombinations 0.28 eV (22%) too high. In rev-vdW-DF2, 29 differences between them of over 0.2 eV (0.87 on average) were 58% off, and 86% had the right sign. So rev-vdW-DF2 missed our pass mark (0.2 eV and 25%, with differences under 50% off and 85% right in sign). RPBE met it. Trends between faces are barely tested. No measured case had a halogen, a precursor or a large ligand, or was on Mo or a silicide. In all 26 whole reactions that were checked against tabulated enthalpies (of metal halides, carbonyls and RuO₄), all four methods put the way from the gaseous precursor to the film too far uphill, by a mean 1.6 to 1.9 eV a molecule (47% to 57% of the mean size). Their spread doesn't show this error, and how it's shared among the steps is unknown."], "members": [{"member": "Mo(110)", "rev-vdW-DF2": 1.73, "r²SCAN+rVV10": 1.83, "optB88-vdW": 1.71, "RPBE": 1.55}, {"member": "Mo(111)", "note": "The minimum just before the top, with the reactants side by side, lies 0.15 eV below them apart, so the barrier from there is that much higher.", "rev-vdW-DF2": 1.47, "r²SCAN+rVV10": 1.61, "optB88-vdW": 1.5, "RPBE": 1.4}, {"member": "Mo(321)", "rev-vdW-DF2": 1.58, "r²SCAN+rVV10": 1.75, "optB88-vdW": 1.6, "RPBE": 1.52}, {"member": "Mo₃Si(110)", "rev-vdW-DF2": 1.18, "r²SCAN+rVV10": 1.21, "optB88-vdW": 1.11, "RPBE": 0.85}, {"member": "Mo₅Si₃(110)", "rev-vdW-DF2": 1.07, "r²SCAN+rVV10": 1.17, "optB88-vdW": 1.05, "RPBE": 0.9}, {"member": "hexagonal MoSi₂(10-11)", "r²SCAN+rVV10": 1.76, "optB88-vdW": 1.62, "RPBE": 1.34}, {"member": "tetragonal MoSi₂(110)", "rev-vdW-DF2": 1.31, "r²SCAN+rVV10": 1.23, "optB88-vdW": 1.3, "RPBE": 1.07}, {"member": "tetragonal MoSi₂(112)", "rev-vdW-DF2": 1.7, "r²SCAN+rVV10": 1.85, "optB88-vdW": 1.78, "RPBE": 1.83}, {"member": "β-Mo₂N(001)", "rev-vdW-DF2": 1.58, "r²SCAN+rVV10": 1.59, "optB88-vdW": 1.6, "RPBE": 1.5}]}]}